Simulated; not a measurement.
{"formula": "AuGeTe", "space_group": "Pca2_1", "property": "Mössbauer parameters", "of": {"nucleus": "197Au"}, "method": {"name": "r²SCAN", "program": "dft", "known_error": "Those of linear gold(I) were 11 to 38% too small, and those of square-planar gold(III) up to 1.9 mm/s off, most of all where the measured one is near zero."}, "notes": ["Spin–orbit coupling is left out, which can move the gradients at and beside Au and Te. In our tests it moved some heavy elements' by next to nothing, and Bi's in Bi₂Se₃ by over half.", "The line was fitted to shifts from −1.47 to +2.45 mm/s, so one outside that range may be further off."], "caution": "The crystal's structure or ground state is in some doubt; see the notes after the results.", "structure": {"cell": {"a": 6.517, "b": 6.644, "c": 6.53}, "sites": [["Au", "4a", 0.0171, 0.2225, 0], ["Ge", "4a", 0.1173, 0.1228, 0.3738], ["Te", "4a", 0.1194, 0.635, 0.1123]], "relaxed_in": "r²SCAN", "starting_structure": "a calculated one from the Alexandria database"}, "values": {"sites": {"Au": {"isomer_shift_mm_per_s": null, "quadrupole_splitting_mm_per_s": 0.47, "Vzz_1e21_V_per_m2": 4.04, "asymmetry": 0.79, "Vzz_axis": "at 14° to its shortest bond (to Ge)"}}}, "ground_state": {"method": "r²SCAN", "program": "dft", "energy_above_hull_meV_per_atom": 44, "magnetic_order": "none"}, "notes_on_the_results": {"notes": ["The parameters are for atoms at rest. Velocities are for the γ ray of 77.3 keV. The splitting has the sign of eQVzz, for the ground level's tabulated quadrupole moment Q of +547 mb (Stone, IAEA, INDC(NDS)-0833, 2021).", "At Au the isomer shift comes out as +2.68 mm/s.", "At Au, a coarser mesh of k-points changes the quadrupole splitting by 0.03 mm/s.", "By Löwdin's projections in the DFT code, Au's d orbitals hold 9.52 electrons, and dxy + dx²−y² − (dxz + dyz)/2 − dz² is −0.01, with z along the axis of Vzz. These counts move charge from anions to cations, so they compare only between sites with like neighbours, and to about 0.03 electron. A positive imbalance makes Vzz more positive, but uneven p orbitals, which aren't counted, often outweigh it.", "The isomer shift is against a source in Pt, from the density at the nucleus by a straight line that is fitted to the measured shifts of 12 sites. It misses those by nearly a fifth of their range, so the shift isn't given as a value.", "The remaining notes are on the crystal's structure and ground state.", "Another structure of this formula, one from Alexandria in space group Pmn2_1, lies 9 meV per atom below the crystal."]}, "run_times": {"this_property": ["r²SCAN single point with electric field gradients (12 atoms, 686 k-points): 3.2 min on 4 vCPUs (Intel Xeon).", "r²SCAN single point with electric field gradients on a coarser k-mesh as a check (12 atoms, 320 k-points): 2.8 min on 4 vCPUs (Intel Xeon).", "r²SCAN single point (12 atoms, 320 k-points): 32 s on 16 vCPUs (AMD EPYC).", "Together these used 32 vCPU-minutes."]}}